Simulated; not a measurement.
{"formula": "Sc5Se8", "space_group": "C2/m", "property": "optical response and colour of a metal", "method": {"name": "r²SCAN+rVV10", "program": "dft", "known_error": "In our tests on 21 metals, its reflectance near 633 nm missed the measured one by 4 percentage points in the median, but by 19 to 28 in copper, TiN and AuAl₂, and in an earlier test by 38 in VN."}, "notes": ["The spectrum is that of independent particles, without local fields or spin–orbit coupling. The free electrons' damping isn't calculated, but taken as 0.1 eV. The transitions between bands are smeared by 0.1 eV, and their lifetimes, which would smooth peaks and dips, are left out.", "A reflectance is a flat surface's at normal incidence, and the colour is that of its mirror reflection in daylight. They and ε are means over polarisations. The film is free-standing and has that mean ε, and the sunlight is AM1.5G. The sphere is far smaller than the wavelength, and a value for a range is a mean over photon energy.", "The lowest plasmon is taken as the first energy at which ε₁ rises through zero with an ε₂ under 2, or under 5 if that zero is sharp. The strongest peak of energy loss can lie far higher."], "values": {"unscreened_plasma_energy_of_free_electrons_eV": 2.05, "least_unscreened_plasma_energy_over_polarisations_eV": 1.64, "polarisation_of_plasmon_and_onset": "in the direction in which the crystal conducts best", "lowest_plasmon_eV": 1.01, "interband_onset_eV": null, "width_of_clear_window_above_plasmon_eV": 0.0, "reflectance_percent": {"450 nm": 35, "550 nm": 27, "633 nm": 24, "650 nm": 23}, "permittivity_at_633_nm": {"ε1": 8.3, "ε2": 1.7}, "interband_ε2": {"0.5 eV": 15, "0.75 eV": 5.6, "1 eV": 2.5, "1.25 eV": 2.1, "1.5 eV": 1.9, "2 eV": 1.8, "3 eV": 9.1, "5 eV": 8.0}, "colour_CIELAB": {"L*": 59, "a*": -1, "b*": -10, "C*": 10}, "sunlight_absorbed_by_an_opaque_piece_percent": 73, "daylight_through_a_10_nm_film_percent": 65, "width_of_hyperbolic_range_eV": 0.0, "absorption_of_a_small_sphere_in_water_um2_per_um3": {"400 to 700 nm": 6.8, "700 to 1350 nm": 5.9}, "mean_interband_ε2_from_800_to_2500_nm": 4.4}, "structure": {"cell": {"a": 12.549, "b": 7.672, "c": 9.024, "beta": 132.95}, "sites": [["Sc", "2a", 0, 0, 0], ["Sc", "4h", 0, 0.2607, 0.5], ["Sc", "4i", 0.2708, 0, 0.0075], ["Se", "4i", 0.0261, 0, 0.3217], ["Se", "4i", 0.4544, 0, 0.6628], ["Se", "8j", 0.2102, 0.2401, 0.1696]], "relaxed_in": "r²SCAN+rVV10", "starting_structure": "a calculated one from the Alexandria database"}, "ground_state": {"method": "r²SCAN+rVV10", "program": "dft", "energy_above_hull_meV_per_atom": 78, "magnetic_order": "none"}, "notes_on_the_results": {"notes": ["The free electrons' plasma energy is 2.05 eV (2.2 along b, 2.2 at 53° from c and 1.6 at 10° from a). The plasmon is given for light polarised in the direction in which the crystal conducts best. With the transitions between bands, the lowest plasmon lies at 1.01 eV, where that polarisation's ε₁ rises through zero and ε₂, with the free electrons' part, is 1.8.", "Up to 8 eV, the mean ε₂ of the transitions between bands has local peaks of 9.7 at 2.9 eV and 8.0 at 5.0 eV. For light polarised in the direction in which the crystal conducts best, the ε₂ of the transitions between bands is already over 1 at 0.3 eV, the lowest energy that is looked at, so no onset is given. But it falls under 1 higher up. Counting only energies below 5 eV, it stays there longest from 1.63 eV, and that stretch ends at 1.92 eV. It is over 1 at the plasmon, so no clear window, in which it would stay under 1, opens there.", "Between 0.5 and 5 eV, a small sphere of it in water absorbs with its most prominent peak at 0.90 eV, where its cross-section for each volume is 22 μm² per μm³ and ε is −2.6 + 2.8i for the polarisation that absorbs most. By 5 eV that cross-section has risen further, to 41. The sphere's plasmon needs ε₁ near −3.5 and a small ε₂.", "From 6.74 eV to 7.22 eV, ε₁ is negative for one polarisation and positive for another, and that is the widest of several such stretches. But to count as hyperbolic it has to be larger in size than ε₂ in both, and no such range is 0.05 eV wide. Within that stretch it comes nearest at 7.04 eV, where ε is −0.63 + 3.4i at 59° from c and 0.75 + 3.3i at 16° from a."]}, "run_times": {"this_property": ["r²SCAN+rVV10 single point with independent-particle optics (13 atoms, 192 k-points, 114 empty bands): 70 min on 16 vCPUs (AMD EPYC)."]}}